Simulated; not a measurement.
{"formula": "BaCa2LaIn4", "space_group": "R-3m", "property": "relaxed structure and formation energy", "method": {"name": "r²SCAN", "program": "dft", "known_error": "On alloys and other crystals with few anions or none in our tests, it missed measured formation enthalpies by 0.05 eV per atom and volumes by 1.5% on average. Its competing phases and elements may have used any of our builds. Put on one zero, their energies agreed within 0.13 meV per atom in nine of ten, but about one magnetic run in fifty ended in another state."}, "notes": ["A learned potential took the relaxation's first steps, and DFT finished it. No distortion of lower symmetry was looked for, except any that an order of spins or orbitals brings, so the crystal may be unstable against one.", "The hull is built from a list of measured and predicted phases of these elements, in the same method. Most of those were relaxed by a learned potential and then loosely by DFT, which in a few left the potential's cell as it was.", "The states at the Fermi level are averaged over about 0.1 eV.", "A label such as In1 counts that element's sites, in the structure's order.", "Our list of phases has no other structure of this formula, so none was compared."], "values": {"formation_energy_eV_per_atom": -0.567, "energy_above_hull_meV_per_atom": 38, "cohesive_energy_eV_per_atom": 3.03, "band_gap_eV": 0.0, "states_at_fermi_level_per_eV_per_atom": 0.57, "unenhanced_sommerfeld_coefficient_mJ_per_K2_per_mol_of_atoms": 1.35, "density_g_per_cm3": 5.35, "volume_Å3_per_atom": 31.63, "magnetic_order": "none", "dimensions_of_bonding": 3, "is_polar": false, "nearest_neighbours_Å": {"La–In": 3.31, "Ca–In": 3.39, "Ba–In": 3.5}, "neighbours": {"Ba": "8 In (6 at 3.50 and 2 at 3.52 Å) and 6 Ca at 3.99 Å", "Ca": "8 In at 3.39 to 3.67 Å, 3 La at 3.98 Å and 3 Ba at 3.99 Å", "La": "8 In (2 at 3.31 and 6 at 3.43 Å) and 6 Ca at 3.98 Å", "In1": "3 La at 3.43 Å, 4 Ca (1 at 3.44 and 3 at 3.45 Å) and 1 Ba at 3.52 Å", "In2": "1 La at 3.31 Å, 4 Ca (3 at 3.39 and 1 at 3.67 Å) and 3 Ba at 3.50 Å"}, "shortest_distances_of_other_pairs_Å": {"In–In": 3.9}, "lowest_mixture_of_other_formulas": [{"formula": "BaIn2", "space_group": "Imma", "share_of_atoms": 0.375, "formation_energy_eV_per_atom": -0.655, "structure_is_from": "the Materials Project"}, {"formula": "CaLaIn", "space_group": "P6_3/mmc", "share_of_atoms": 0.375, "formation_energy_eV_per_atom": -0.569, "structure_is_from": "OQMD"}, {"formula": "CaIn", "space_group": "I4/mmm", "share_of_atoms": 0.25, "formation_energy_eV_per_atom": -0.586, "structure_is_from": "the Materials Project"}], "energy_above_that_mixture_meV_per_atom": 38}, "structure": {"cell": {"a": 5.609, "c": 27.865}, "sites": [["Ba", "3a", 0, 0, 0], ["Ca", "6c", 0, 0, 0.2495], ["La", "3b", 0, 0, 0.5], ["In", "6c", 0, 0, 0.1262], ["In", "6c", 0, 0, 0.3813]], "relaxed_in": "r²SCAN", "before_relaxation": {"source": "a calculated one from the Alexandria database", "space_group": "R-3m", "cell": {"a": 5.632, "c": 27.833}, "sites": [["Ba", "3a", 0, 0, 0], ["Ca", "6c", 0, 0, 0.2496], ["La", "3b", 0, 0, 0.5], ["In", "6c", 0, 0, 0.1272], ["In", "6c", 0, 0, 0.3806]]}}, "notes_on_the_results": {"notes": ["The formation energy is relative to bcc Ba, fcc Ca, double hcp La and tetragonal In.", "No moments survive from a start with parallel spins."]}, "run_times": {"relaxation_and_ground_state": ["The learned potential PET-MAD, first guess at the structure, which DFT may not use (8 atoms): 16 s on 4 vCPUs (AMD EPYC).", "r²SCAN single point, 4 runs (8 atoms): from 10 s (196 k-points, light settings) to 17 s (32 k-points, spin-polarised) on 4 vCPUs (AMD EPYC), summing to 55 s.", "r²SCAN relaxation (8 atoms, 196 k-points, 5 steps): 8 s on 16 vCPUs (AMD EPYC).", "r²SCAN single point with band energies (8 atoms, 196 k-points, bands at 98 k-points): 9 s on 16 vCPUs (AMD EPYC).", "Together these used 9.3 vCPU-minutes."]}}